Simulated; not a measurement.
{"formula": "RbSrInTe3", "space_group": "Cmcm", "property": "orbital make-up of the electronic states", "method": {"name": "r²SCAN+rVV10, with Löwdin's projections of the states", "program": "our DFT code", "known_error": "In our tests on 61 crystals, our DFT code and VASP agreed within 0.05 eV on a centre and 1 point on a share nine times in ten, but another choice of orbitals often changes a share by 10 to 60% of itself, and typically moves a centre by 0.1 eV, or by 0.3 for an early metal's d and 0.7 for a metal's p."}, "notes": ["Our DFT code projects the states on free atoms' orbitals, made orthogonal by Löwdin's method, and our own script averages over energy, so counts and shares are approximate.", "A shell's centre is the mean energy of the middle 80% of its filled states, over all its element's atoms, and its marks are the means around their 10% and 90% points. Its count includes its share of the bonds, so a formally empty shell has one too.", "Energies are from the valence-band top, and states are counted down to −17 eV. A shell may have gaps between its marks, so its centre is a mean and needn't be a level. Weight in a distant band can pull a mark far out, and the centre too.", "The shares of the highest filled and the lowest empty state are means over any states that are degenerate with them. Those within 0.3 eV can differ, since a flatter band nearby can outweigh that state.", "The rest of the states lies in shells that aren't named, such as most elements' outer s, or in no orbital, as between the atoms. Most metals' empty p shells aren't projected on, so their neighbours' counts and shares take in part of that weight.", "The empty d shell of Sr is projected on for the shares, and not for the counts.", "The d shell of Sr is wide enough to take in part of the neighbours' states, so its weight in the filled states can be too high.", "These states are calculated without spin–orbit coupling, which would split In 5p, Rb 4p and Te 5p.", "The remaining notes are on the crystal's structure and ground state.", "Without spin–orbit coupling, a narrow gap in r²SCAN+rVV10 of a compound of Sb, Te, Hg or Tl can be too wide as well as too narrow.", "With spin–orbit coupling a gap in r²SCAN+rVV10 is usually too narrow, so it needn't be nearer the real one than the gap without."], "values": {"filled_shells": {"Rb 4p": {"electrons_per_atom": 6.0, "centre_eV": -11.01, "lower_mark_eV": -11.2, "upper_mark_eV": -10.6}, "In 5s": {"electrons_per_atom": 1.1, "centre_eV": -5.78, "lower_mark_eV": -10.7, "upper_mark_eV": -4.5}, "In 5p": {"electrons_per_atom": 1.9, "centre_eV": null, "lower_mark_eV": null, "upper_mark_eV": -1.6}, "Te 5s": {"electrons_per_atom": 1.8, "centre_eV": -10.11, "lower_mark_eV": -11.1, "upper_mark_eV": -7.8}, "Te 5p": {"electrons_per_atom": 4.8, "centre_eV": -1.48, "lower_mark_eV": -3.3, "upper_mark_eV": -0.5}}, "shares_within_0.3_eV_of_the_valence_band_top_percent": {"Te 5p": 95, "Sr 4d": 2, "In 5p": 1, "the rest": 2}, "shares_within_0.3_eV_of_the_conduction_band_bottom_percent": {"In 5s": 32, "Te 5p": 31, "In 5p": 14, "Te 5s": 8, "Sr 4d": 4, "the rest": 11}, "shares_of_the_highest_filled_state_percent": {"Te 5p": 97, "In 5p": 1, "the rest": 2}, "shares_of_the_lowest_empty_state_percent": {"In 5s": 32, "Te 5p": 25, "In 5p": 13, "Te 5s": 11, "Sr 4d": 5, "the rest": 14}}, "structure": {"cell": {"a": 4.628, "b": 16.003, "c": 12.654}, "sites": [["Rb", "4c", 0, 0.2543, 0.25], ["Sr", "4a", 0, 0, 0], ["In", "4c", 0, 0.5457, 0.25], ["Te", "4c", 0, 0.9338, 0.25], ["Te", "8f", 0, 0.3608, 0.5677]], "relaxed_in": "r²SCAN+rVV10", "starting_structure": "a calculated one from the Open Quantum Materials Database"}, "ground_state": {"method": "r²SCAN+rVV10", "program": "our DFT code", "energy_above_hull_meV_per_atom": 47, "magnetic_order": "none"}, "notes_on_the_results": {"notes": ["Part of In 5p lies far down, among the s bands, which pull its lower mark down to −10.3 eV, and can pull its centre too, which comes out at −4.05 eV, so neither is given as a value.", "The highest energy at which Rb 4p holds most of the states is −10.80 eV, with no empty range between that and the next filled states."]}, "run_times": {"this_property": ["Our DFT code, r²SCAN+rVV10 single point with density of states, 2 runs (12 atoms, 108 k-points, 845-point k-mesh for the density of states): 67 to 88 s each on 16 vCPUs (Intel Xeon).", "Of these, the runs added for the analysis of the shells (methods run: r²SCAN+rVV10) used 18 vCPU-minutes.", "Of these, the runs added for the analysis of the band edges (methods run: r²SCAN+rVV10) used 23 vCPU-minutes.", "A calculation may also rest on runs that weren't added for it."]}}